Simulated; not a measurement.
{"formula": "Fe3Se4S2", "space_group": "Pm", "property": "elastic stiffness", "method": {"name": "r²SCAN, from the stresses under strains of about 1% with the atoms relaxed, at 0 K", "program": "dft", "known_error": "In our tests of r²SCAN on semiconductors and insulators without moments, the bulk modulus was typically 6% from the measured one (167 crystals), and the shear modulus 4%, mostly too high (57)."}, "notes": ["The constants are the independent ones, in Voigt's notation, with x along a and y in the plane of a and b.", "The first three moduli are a polycrystal's, as Hill's means of Reuss's and Voigt's bounds, and they give the sound speeds and the Debye temperature. The hydrostatic bulk modulus is a single crystal's, in the limit of zero pressure. The minimum conductivity is Cahill's estimate of what vibrations alone would carry in the same solid fully disordered, at high temperature, and isn't the crystal's.", "An elastically stable crystal can still have unstable vibrations."], "values": {"bulk_modulus_GPa": 132, "shear_modulus_GPa": 108, "young_modulus_GPa": 255, "poisson_ratio": 0.18, "elastically_stable": true, "elastic_constants_GPa": {"C11": 294, "C12": 60.1, "C13": 47.9, "C22": 263, "C23": 66.4, "C33": 287, "C44": 103, "C55": 126, "C66": 99.9, "C15": 25.2, "C25": -23.1, "C35": 12.0, "C46": -16.5}, "density_g_per_cm3": 6.52, "hydrostatic_bulk_modulus_GPa": 132, "bulk_modulus_bounds_GPa": [132, 133], "shear_modulus_bounds_GPa": [106, 110], "universal_anisotropy_index": 0.21, "bulk_over_shear_modulus": 1.22, "young_moduli_along_x_y_z_GPa": [270, 232, 265], "linear_compressibilities_along_x_y_z_per_TPa": [2.49, 2.59, 2.48], "longitudinal_sound_speed_km_per_s": 6.52, "transverse_sound_speed_km_per_s": 4.07, "mean_sound_speed_km_per_s": 4.49, "debye_temperature_K": 536, "minimum_lattice_thermal_conductivity_W_per_m_K": 1.3}, "structure": {"cell": {"a": 7.421, "b": 3.517, "c": 10.815, "beta": 99.01}, "sites": [["Fe", "1a", 0, 0, 0], ["Fe", "1a", 0.3325, 0, 0.6751], ["Fe", "1a", 0.6648, 0, 0.3348], ["Fe", "1b", 0.1686, 0.5, 0.3447], ["Fe", "1b", 0.4979, 0.5, 0.0052], ["Fe", "1b", 0.8373, 0.5, 0.6785], ["Se", "1a", 0.0167, 0, 0.6244], ["Se", "1a", 0.3153, 0, 0.0566], ["Se", "1a", 0.3484, 0, 0.2878], ["Se", "1a", 0.6506, 0, 0.7273], ["Se", "1a", 0.6817, 0, 0.9533], ["Se", "1a", 0.9833, 0, 0.3942], ["Se", "1b", 0.6524, 0.5, 0.4794], ["Se", "1b", 0.9857, 0.5, 0.1448], ["S", "1b", 0.0124, 0.5, 0.8663], ["S", "1b", 0.3218, 0.5, 0.8124], ["S", "1b", 0.3414, 0.5, 0.5367], ["S", "1b", 0.6737, 0.5, 0.1984]], "relaxed_in": "r²SCAN", "starting_structure": "a calculated one from the Materials Project"}, "ground_state": {"method": "r²SCAN", "program": "dft", "energy_above_hull_meV_per_atom": 47, "magnetic_order": "none"}, "notes_on_the_results": {"notes": ["The remaining notes are on the crystal's structure and ground state.", "At its size, the gap in r²SCAN is typically 20 to 40% too narrow, by our tests, and can be under half the real one."]}, "run_times": {"this_property": ["r²SCAN relaxation in a fixed cell for the elastic constants, 4 runs (18 atoms, 192 k-points): from 4.8 min (4 steps) to 19 min (5 steps) on 4 vCPUs, summing to 36 min.", "r²SCAN relaxation in a fixed cell for the elastic constants, 2 runs (18 atoms, 192 k-points, 4 steps): 1.7 to 2.2 min each on 16 vCPUs.", "r²SCAN relaxation in a fixed cell for the elastic constants, 2 runs (18 atoms, 192 k-points): 7 s (4 steps) and 7 s (5 steps) on one H100 GPU.", "Together these used 3.4 vCPU-hours and 14 s of an H100."]}}